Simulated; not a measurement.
{"what": "The passage of one Ag atom through monolayer 1H-MoS₂ with O in place of one S of the upper face.", "series": ["Metals through monolayer 1H-MoS₂ with O in place of one S of the upper face (the metal changes)", "Ag through openings in monolayer 1H-MoS₂ (the opening changes)", "Ag through sheets with O in place of one chalcogen of the upper face (the sheet changes)"], "method": "Plane-wave PAW DFT in our DFT code, with a smooth cutoff about 540 eV, Gaussian smearing of 0.01 eV, a dipole correction and a search for lower electronic states at each minimum and top. Structures, and every value that names no other method, are from r²SCAN+rVV10 on Γ alone, at its own lattice constant. The values of HSE06+rVV10, rev-vdW-DF2, RPBE are single points at those structures, and not their own minima or saddles. HSE06's rVV10 has our DFT code's own fitted damping. RPBE has no dispersion. Each value under energies includes the change that r²SCAN+rVV10 gave on a Γ-centred 3×3 k-mesh. The periodic cell is neutral, with one guest, and the sheet free-standing, with no substrate, metal film or field. Energies are static, with no zero-point or thermal terms, and with collinear spin and no spin–orbit coupling.", "search": "The learned potential PET-MAD-S 1.6 proposed the structures: it dropped the atom on up to ten spots of each face (or of one, where they're alike) and put it at 16 random places in the sheet, all within 2.4 Å of the defect's middle, and relaxed 14 ways through, of which 3 had their minima relaxed in DFT. The minima and tops given here were then relaxed in r²SCAN+rVV10, with every atom free and the cell fixed, the tops by a climbing elastic band. The atom was also dropped into the widest channel in r²SCAN+rVV10 itself. The path is the lowest over all those hops, which may be joined through copies by symmetry. Hops that looked far lower than the highest weren't climbed. No path was tried on which the atom stays behind in place of one of the sheet's, so a lower route may exist. The landings and the path were chosen on the coarser k-mesh. In choosing the deepest minimum, two more within 0.15 eV of the lowest were also compared on the finer one.", "lab_check": "The barriers are unchecked, as we found no measured one for a metal's passage through a known opening. Against related measurements, mostly on supported sheets or bulk crystals, r²SCAN+rVV10 missed two of our marks. Taking a top under the free atom's energy plus 0.3 eV as passable, it gave 4 of 5 reported outcomes (3 of them inferred with DFT's help), but not the only one that was blocked, Au at bilayer silica. For K on graphene it gave a binding 46% (0.46 eV) stronger, and a height just over 7% lower, than those on graphite, against marks of 25% and 7%. It met our marks on 6 bond lengths in graphene's holes (1.2% off on average; 4 are EXAFS fits of N-doped carbon powders) and on adatoms' sites and magnetism (5 of 6 right, but not Co's site).", "known_errors": "The search can miss a lower path or minimum. A second one, with other random starts and twice the effort, moved 5 of 58 random cases' barriers by over 0.1 eV: one down by 0.4 eV (53%), and four up by 8 to 14%. Another learned potential led DFT to a barrier over 0.1 eV lower in 2 of 27 (by 4 to 5%), and to such a deeper minimum in 1 of 28 (by 7% of its binding). Cells about twice as large moved 10 barriers by 0.05 eV on average (1.5% of their mean, but 45% of the smallest), and their binding energies by up to 7%, though the cases that depend most on the k-mesh weren't among them. In 4 cases VASP, on the same structures, differed by up to 0.02 eV in the barrier (at most 8%) and up to 0.13 eV in the binding energy (29% of that one).", "definitions": "A minimum counts if the guest has pulled none of the sheet's atoms from its place and lies within 3.2 Å of the defect's axis, or else only where no other was found. A landing is the lowest such one that an atom dropped from that side relaxed into, which can lie within the sheet, or at which the proposed paths stopped at over 2.1 Å from the middle on that side, if the way from there has the same top. A barrier is the path's top over that landing, so it leaves out the energy to get away again afterwards. The binding energy is the free atom's and the empty sheet's, less that of the deepest minimum that counts, which needn't lie on the path. A height is over the sheet's middle plane, as that lies about the atom. The solid metal is fcc Ag.", "empty_sheet": {"cell": "Mo27S53O1", "unstrained_lattice_constant_A": 3.172, "faces_are_alike": false, "widest_straight_channel_radius_to_the_nuclei_A": 1.78, "cell_moment_muB": {"r²SCAN+rVV10": 0.0, "HSE06+rVV10": 0.0, "rev-vdW-DF2": 0.0, "RPBE": 0.0}, "highest_filled_and_lowest_empty_level_from_the_upper_vacuum_eV": {"r²SCAN+rVV10": [-6.13, -4.46], "HSE06+rVV10": [-6.46, -4.34]}, "about": "This is the lowest form that was found from starts near the plain cut. One whose atoms have hopped to other sites could be lower.", "largest_move_as_the_opening_relaxed_A": 0.18}, "free_atom_moment_muB": {"r²SCAN+rVV10": 1.0, "HSE06+rVV10": 1.0, "rev-vdW-DF2": 1.0, "RPBE": 1.0}, "energies": {"barrier_from_above_eV": {"r²SCAN+rVV10": 6.15, "HSE06+rVV10": 5.78, "rev-vdW-DF2": 6.18, "RPBE": 6.71}, "barrier_from_below_eV": {"r²SCAN+rVV10": 6.07, "HSE06+rVV10": 5.71, "rev-vdW-DF2": 6.13, "RPBE": 6.73}, "binding_energy_eV": {"r²SCAN+rVV10": 0.93, "HSE06+rVV10": 0.76, "rev-vdW-DF2": 0.73, "RPBE": 0.11}, "top_over_the_free_atom_eV": {"r²SCAN+rVV10": 5.22, "HSE06+rVV10": 5.02, "rev-vdW-DF2": 5.44, "RPBE": 6.6}, "deepest_minimum_over_the_solid_metal_eV": {"r²SCAN+rVV10": 2.23}, "top_over_the_solid_metal_eV": {"r²SCAN+rVV10": 8.38}, "deepest_minimum_over_an_adatom_on_the_perfect_sheet_eV": {"r²SCAN+rVV10": -0.07, "HSE06+rVV10": -0.04, "rev-vdW-DF2": -0.02, "RPBE": 0.05}, "top_over_an_adatom_on_the_perfect_sheet_eV": {"r²SCAN+rVV10": 6.09, "HSE06+rVV10": 5.74, "rev-vdW-DF2": 6.15, "RPBE": 6.75}}, "agreement": {"barrier_from_above": "The 4 functionals span 0.93 eV (15% of r²SCAN+rVV10's value), and agree on the sign.", "binding_energy": "The 4 functionals span 0.82 eV (88% of r²SCAN+rVV10's value), and agree on the sign.", "top_over_the_free_atom": "The 4 functionals span 1.58 eV (30% of r²SCAN+rVV10's value), and agree on the sign."}, "rates": {"about": "log₁₀ of the passages a second of an atom at the upper landing, by Arrhenius's law with an assumed, and not calculated, attempt frequency of 10¹³ per second. It leaves out getting away on the far side, and the atom's leaving by easier ways.", "at_100_C": {"r²SCAN+rVV10": -70.1, "HSE06+rVV10": -65.1, "rev-vdW-DF2": -70.5, "RPBE": -77.6, "spread_in_decades": 12.6}, "at_400_C": {"r²SCAN+rVV10": -33.0, "HSE06+rVV10": -30.3, "rev-vdW-DF2": -33.3, "RPBE": -37.2, "spread_in_decades": 7.0}}, "landing_from_above": {"height_A": 3.27, "nearest_neighbours_A": {"O": [2.46], "S": [2.74, 2.76]}, "guest_hirshfeld_moment_muB": 0.4, "guest_bader_charge_e": 0.36, "largest_move_of_a_sheet_atom_A": 0.03, "cell_moment_muB": {"r²SCAN+rVV10": 1.0, "HSE06+rVV10": 1.0, "rev-vdW-DF2": 1.0, "RPBE": 1.0}, "highest_filled_and_lowest_empty_level_from_the_upper_vacuum_eV": {"r²SCAN+rVV10": [-4.56, -4.3], "HSE06+rVV10": [-4.58, -4.16]}}, "landing_from_below": {"height_A": -3.58, "nearest_neighbours_A": {"S": [2.69, 2.7, 2.73]}, "guest_hirshfeld_moment_muB": 0.42, "guest_bader_charge_e": 0.29, "largest_move_of_a_sheet_atom_A": 0.03, "cell_moment_muB": {"r²SCAN+rVV10": 1.0, "HSE06+rVV10": 1.0, "rev-vdW-DF2": 1.0, "RPBE": 1.0}, "highest_filled_and_lowest_empty_level_from_the_upper_vacuum_eV": {"r²SCAN+rVV10": [-4.73, -4.47], "HSE06+rVV10": [-4.79, -4.36]}}, "top_of_the_path": {"height_A": -0.1, "nearest_neighbours_A": {"S": [2.34, 2.38, 2.66], "Mo": [2.43, 2.6, 2.86, 2.93]}, "guest_hirshfeld_moment_muB": 0.05, "guest_bader_charge_e": 0.16, "sheet_bonds_opened": ["Mo–S from 2.41 to 4.26 Å", "Mo–S from 2.40 to 4.33 Å"], "sheet_bonds_made": ["Mo–S from 3.91 to 2.50 Å", "Mo–S from 3.93 to 2.48 Å"], "largest_move_of_a_sheet_atom_A": 1.53, "cell_moment_muB": {"r²SCAN+rVV10": 1.0, "HSE06+rVV10": 1.0, "rev-vdW-DF2": 1.0, "RPBE": 1.0}, "highest_filled_and_lowest_empty_level_from_the_upper_vacuum_eV": {"r²SCAN+rVV10": [-5.56, -5.1], "HSE06+rVV10": [-5.89, -4.98]}, "energy_of_bending_the_sheet_alone_eV": 7.43}, "path": {"about": "From above to below, in r²SCAN+rVV10, without the finer mesh. Energies count from the landing from above, and the images' include the smearing's entropy.", "steps": [{"minimum_eV": 0.0, "height_A": 3.27, "nearest_neighbours_A": {"O": [2.46], "S": [2.74, 2.76]}}, {"hop": "not climbed, as it looked far lower than the highest"}, {"minimum_eV": 0.03, "height_A": 3.26, "nearest_neighbours_A": {"O": [2.4], "S": [2.8, 2.8], "Mo": [3.38]}}, {"hop": "climbed", "top_eV": 6.1, "images_height_A": [3.26, 2.59, 1.93, 0.79, -0.1, -1.31, -2.57, -3.55, -3.58], "images_eV": [0.03, 1.39, 4.41, 5.58, 6.1, 5.49, 1.69, 0.13, 0.1], "images_cell_moment_muB": [1.0, 1.0, 1.0, 1.0, 1.0, 1.0, 1.0, 1.0, 1.0]}, {"minimum_eV": 0.1, "height_A": -3.58, "nearest_neighbours_A": {"S": [2.69, 2.7, 2.73]}}], "crosses_this_far_from_the_axis_A": 2.6, "higher_paths_tops_eV": [6.19, 6.83]}, "structures": {"about": "Cartesian positions in Å, from r²SCAN+rVV10, of the guest and of 24 of the sheet's atoms about its way.", "cell": [[14.276, 8.242, 0.0], [-14.276, 8.242, 0.0], [0.0, 0.0, 17.0]], "empty": ["Mo 3.16 -1.82 -0.02", "Mo 1.52 0.88 -0.08", "S 3.10 0.01 1.53", "S 3.17 0.01 -1.58", "Mo -1.52 0.88 -0.08", "O 0.00 0.00 1.00", "S 0.00 0.00 -1.73", "S -1.55 2.68 1.53", "S -1.60 2.74 -1.58", "S 1.55 2.68 1.53", "S 1.60 2.74 -1.58", "Mo -1.57 -4.56 0.00", "S 0.00 -5.48 1.57", "S 0.00 -5.50 -1.55", "Mo -3.16 -1.82 -0.02", "S -1.54 -2.68 1.53", "S -1.57 -2.75 -1.58", "Mo 1.57 -4.56 0.00", "Mo 0.00 -1.75 -0.08", "S 1.54 -2.68 1.53", "S 1.57 -2.75 -1.58", "S -4.73 -2.73 1.56", "S -3.10 0.01 1.53", "S -3.17 0.01 -1.58"], "landing_from_above": ["Ag -0.95 -0.57 3.21", "Mo 3.15 -1.82 -0.03", "Mo 1.52 0.88 -0.08", "S 3.09 0.00 1.53", "S 3.17 0.01 -1.58", "Mo -1.52 0.88 -0.09", "O 0.00 0.00 1.02", "S 0.00 0.00 -1.73", "S -1.55 2.68 1.53", "S -1.60 2.74 -1.59", "S 1.55 2.68 1.53", "S 1.60 2.74 -1.58", "Mo -1.58 -4.57 -0.01", "S 0.00 -5.48 1.56", "S 0.00 -5.51 -1.55", "Mo -3.15 -1.82 -0.01", "S -1.53 -2.67 1.55", "S -1.58 -2.75 -1.58", "Mo 1.57 -4.57 0.00", "Mo 0.00 -1.76 -0.09", "S 1.54 -2.68 1.53", "S 1.58 -2.76 -1.59", "S -4.73 -2.73 1.56", "S -3.07 0.00 1.55", "S -3.18 0.01 -1.58"], "landing_from_below": ["Ag -1.71 -1.00 -3.64", "Mo 3.15 -1.82 -0.02", "Mo 1.53 0.88 -0.06", "S 3.10 0.01 1.53", "S 3.17 0.02 -1.58", "Mo -1.52 0.88 -0.09", "O 0.00 0.00 0.98", "S 0.00 0.00 -1.76", "S -1.55 2.67 1.52", "S -1.60 2.75 -1.59", "S 1.55 2.68 1.53", "S 1.60 2.74 -1.58", "Mo -1.58 -4.57 0.01", "S 0.00 -5.48 1.57", "S 0.00 -5.51 -1.55", "Mo -3.15 -1.82 -0.03", "S -1.54 -2.68 1.52", "S -1.58 -2.75 -1.60", "Mo 1.57 -4.56 0.00", "Mo 0.00 -1.76 -0.09", "S 1.54 -2.68 1.52", "S 1.58 -2.76 -1.59", "S -4.73 -2.73 1.55", "S -3.09 0.00 1.52", "S -3.17 0.01 -1.60"], "top_of_the_path": ["Ag -0.48 -2.60 -0.16", "Mo 3.47 -2.04 0.00", "Mo 1.56 1.47 -0.14", "S 3.00 -0.01 1.44", "S 3.10 -0.02 -1.56", "Mo -1.44 0.94 -0.09", "O 0.19 0.41 0.99", "S 0.14 0.34 -1.81", "S -1.52 2.73 1.50", "S -1.59 2.80 -1.58", "S 1.56 3.00 1.59", "S 1.62 3.14 -1.73", "Mo -1.86 -4.80 -0.01", "S -0.07 -5.50 1.53", "S -0.06 -5.52 -1.52", "Mo -3.26 -1.97 -0.03", "S -1.95 -3.05 1.66", "S -2.07 -3.12 -1.80", "Mo 1.62 -4.64 0.00", "Mo 1.27 -0.90 -0.13", "S 1.65 -2.70 1.52", "S 1.75 -2.78 -1.60", "S -4.85 -2.81 1.56", "S -2.99 -0.09 1.49", "S -3.08 -0.08 -1.56"]}, "run_times": ["relaxation with r²SCAN+rVV10 in our DFT code (3 atoms): 6 s on 8 vCPUs (AMD EPYC).", "starting structures, relaxed by the learned potential PET-MAD-S 1.6 (81 atoms): 47 s on 4 vCPUs (AMD EPYC).", "r²SCAN+rVV10 relaxations in our DFT code, with searches for lower electronic states, 13 runs (81 to 82 atoms): 110 to 351 s each on 16 vCPUs (AMD EPYC, Intel Xeon).", "a search for resting places and paths, by the learned potential PET-MAD-S 1.6 (82 atoms): 997 s on 8 vCPUs (Intel Xeon).", "r²SCAN+rVV10 climbing elastic band in our DFT code, with a search for lower electronic states at its top, 3 runs (82 atoms): 1,709 to 2,894 s each on 16 vCPUs (AMD EPYC).", "single points in our DFT code, with searches for lower electronic states, by r²SCAN+rVV10, rev-vdW-DF2, RPBE, 7 runs (1 to 82 atoms): 50 to 992 s each on 16 vCPUs (AMD EPYC, AMD EPYC 9755, Intel Xeon 6975P-C).", "HSE06+rVV10 single point in our DFT code, started from r²SCAN+rVV10's, with searches for lower electronic states, 5 runs (1 to 82 atoms): 18 to 55 s each on one H200.", "single points in our DFT code, with searches for lower electronic states, by r²SCAN+rVV10 (81 atoms): 233 s on 16 vCPUs (AMD EPYC).", "r²SCAN+rVV10 relaxation of the solid metal in our DFT code (1 atoms): 17 s on 8 vCPUs (AMD EPYC)."]}